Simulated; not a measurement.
{"formula": "ScSeAt", "space_group": "Pmmn", "property": "refractive index and optical absorption", "method": {"name": "r²SCAN+rVV10 by independent particles, moved to HSE06's gap, without excitons, local fields, phonons or spin–orbit coupling", "program": "dft", "known_error": "In our tests on 54 crystals with direct gaps over 1.2 eV, it missed the refractive index measured below the gap by 3% on average, while Abbe numbers were about a quarter too high, and absorption near the edge was often only half the measured."}, "notes": ["Local fields would lower the index and the absorption most for light polarised perpendicular to its layers. In our tests on four layered semiconductors, that index less the one within the layers was 0.2 to 0.6 too high, so a large birefringence may be half the real one, and a small one many times too small or of the wrong sign. If p, d or f levels of At form a band edge, spin–orbit coupling mixes them, which can brighten a weak or forbidden transition, though not one that parity forbids, and can shrink the spread between polarisations.", "The onsets share the error of HSE06's gap. We have no test against measurement on compounds of Po or At, and in our tests on 56 of Tl, Pb or Bi, HSE06 without spin–orbit coupling missed the measured gap by 0.5 eV on average, and was usually too wide.", "The remaining notes are on the crystal's structure and ground state.", "Nearly all the compounds of At from which the hull is built are copies of like elements' compounds, so a missing competing phase is likelier than usual.", "Spin–orbit coupling, left out unless a result names it, is strong in At. In our r²SCAN tests it raised four astatides' formation energies by 0.2 eV per At atom, lowered KAtF₄'s by as much, and narrowed the astatides' gaps by up to 0.9 eV.", "The gap in r²SCAN+rVV10 is typically 20 to 30% too narrow, by our tests.", "With spin–orbit coupling a gap in r²SCAN+rVV10 is usually too narrow, so it needn't be nearer the real one than the gap without."], "caution": "Some of these results are doubtful; see the notes after them.", "values": {"refractive_index_at_long_wavelengths": 2.6, "electronic_permittivity": 6.74, "refractive_index_at_589_nm": 2.98, "refractive_index_at_589_nm_by_polarisation": {"along a": 3.13, "along b": 3.0, "along c": 2.8}, "birefringence_at_long_wavelengths": 0.174, "birefringence_at_589_nm": 0.328, "abbe_number": null, "onset_of_direct_absorption_at_1_per_μm_eV": 2.3, "onset_above_band_gap_eV": 0.33, "onset_of_direct_absorption_at_10_per_μm_eV": 2.74, "direct_absorption_at_589_nm_per_μm": 0.0075, "efficiency_of_an_ideal_solar_cell_0.5_μm_thick_by_direct_absorption_percent": 14.4}, "structure": {"origin_choice": 2, "cell": {"a": 4.016, "b": 5.34, "c": 9.018}, "sites": [["Sc", "2a", 0.25, 0.25, 0.1123], ["Se", "2b", 0.25, 0.75, 0.0881], ["At", "2b", 0.25, 0.75, 0.6441]], "relaxed_in": "r²SCAN+rVV10", "starting_structure": "a guess, made by putting other elements into another crystal's structure, with its cell estimated from like compounds, by learned potentials and a fit to DFT's volumes"}, "ground_state": {"method": "r²SCAN+rVV10", "program": "dft", "energy_above_hull_meV_per_atom": 0, "magnetic_order": "none"}, "notes_on_the_results": {"notes": ["Every transition is moved up by 0.54 eV, which makes the least direct gap 2.08 eV, as in HSE06. The band gap in HSE06 is 1.97 eV, and without phonons nothing is absorbed between the two.", "The transition across r²SCAN+rVV10's least direct gap, at Γ, is forbidden or nearly so: its Kane energy 2|p|²/m is under 0.01 eV. The first transition at that point whose mean Kane energy is 1 eV or more lies 0.51 eV higher.", "Some polarisation reaches 1 per μm at 2.19 eV, and at 2.64 eV all of them do, a spread of 0.44 eV. By axis, it is first reached at 2.47 eV along a, 2.19 eV along b and 2.64 eV along c.", "Up to 9 eV, the mean ε₂, smoothed by 0.1 eV, has peaks of 9.6 at 3.1 eV, 7.2 at 5.3 eV and 5.5 at 7.7 eV.", "Light of 589 nm lies above the direct gap, so the index there is the real part of a complex one, which we haven't tested and which can change fast with the wavelength. The mean index rises by 0.5076 from 656 to 486 nm, for an Abbe number of 3.9, which doesn't count, since the crystal absorbs at or near those wavelengths.", "Sunlight (AM1.5G) offers 15.3 mA/cm² above the band gap of 1.97 eV, of which a film 500 nm thick on a mirror, with no reflection at its front, absorbs 9.4 by direct transitions. With only the radiative loss of a perfect absorber with that gap, a film's efficiency would be 14.4%.", "Spin–orbit coupling, which is left out, narrows the least direct gap by 0.58 eV, and may move the onsets by as much. The absorption at 589 nm could then be much stronger. A solar cell's efficiency could be far from this one."]}, "run_times": {"this_property": ["HSE06 single point with band energies (6 atoms, 105 k-points, bands at 7 k-points): 36 s on 16 vCPUs (Intel Xeon).", "r²SCAN+rVV10 single point with independent-particle optics, 2 runs (6 atoms, 108 k-points): 16 s (1 k-point for the optics, 23 empty bands) and 3.4 min (45 empty bands, k·p interpolation between the k-points) on 4 vCPUs (Intel Xeon).", "Together these used 24 vCPU-minutes."]}}